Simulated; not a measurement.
{"formula": "MnIr3Al2", "space_group": "P4/mmm", "property": "electric field gradients and quadrupole couplings", "method": {"name": "r²SCAN", "program": "dft", "known_error": "These runs use the DFT code's usual PAW data, as the ground state did."}, "notes": ["The gradients are for atoms at rest. Vzz is the tensor's principal value of largest size. A coupling is the size of eQVzz/h, for the isotope's tabulated quadrupole moment Q (Stone, IAEA, INDC(NDS)-0833, 2021). A site's number counts its element's sites in the structure's order.", "Spin–orbit coupling is left out, which can move the gradients at and beside Ir. In our tests it moved some heavy elements' by next to nothing, and Bi's in Bi₂Se₃ by over half.", "The gradients are those of the magnetic state, whose order, uneven filling of the orbitals or slight distortion can give a site a gradient or an asymmetry that the structure's symmetry forbids. Where it makes a site's atoms differ, the largest is given. An NQR line leaves out the hyperfine field of that order, which would split it.", "The remaining notes are on the crystal's structure and ground state.", "r²SCAN can give a metal moments that are too large, or that the real one lacks, and can choose the wrong order."], "caution": "Some of these results are doubtful; see the notes after them.", "values": {"sites": {"Mn": {"Vzz_1e21_V_per_m2": 0.93, "asymmetry": 0.0, "isotope": "55Mn", "quadrupole_coupling_size_MHz": 7.4, "highest_NQR_line_MHz": 2.22}, "Ir1": {"Vzz_1e21_V_per_m2": -6.63, "asymmetry": 0.0, "Vzz_axis": "along c", "isotope": "191Ir", "quadrupole_coupling_size_MHz": 131, "highest_NQR_line_MHz": 65.4}, "Ir2": {"Vzz_1e21_V_per_m2": 5.05, "asymmetry": 0.0, "Vzz_axis": "along c", "isotope": "191Ir", "quadrupole_coupling_size_MHz": 99.6, "highest_NQR_line_MHz": 49.8}, "Al": {"Vzz_1e21_V_per_m2": -0.18, "asymmetry": 0.0, "isotope": "27Al", "quadrupole_coupling_size_MHz": 0.633, "highest_NQR_line_MHz": 0.19}}}, "structure": {"cell": {"a": 3.009, "c": 9.052}, "sites": [["Mn", "1a", 0, 0, 0], ["Ir", "1d", 0.5, 0.5, 0.5], ["Ir", "2h", 0.5, 0.5, 0.175], ["Al", "2g", 0, 0, 0.3324]], "relaxed_in": "r²SCAN", "starting_structure": "a calculated one from the Alexandria database"}, "ground_state": {"method": "r²SCAN", "program": "dft", "energy_above_hull_meV_per_atom": 15, "magnetic_order": "antiferromagnetic"}, "notes_on_the_results": {"notes": ["At Ir1, a coarser mesh of k-points changes the gradient by 18%.", "By Löwdin's projections in the DFT code, Ir1's d orbitals hold 8.19 electrons, and dxy + dx²−y² − (dxz + dyz)/2 − dz² is +0.01, with z along the axis of Vzz; Ir2's d orbitals hold 8.20 electrons, and dxy + dx²−y² − (dxz + dyz)/2 − dz² is +0.02, with z along the axis of Vzz. These counts move charge from anions to cations, so they compare only between sites with like neighbours, and to about 0.03 electron. A positive imbalance makes Vzz more positive, but uneven p orbitals, which aren't counted, often outweigh it.", "The gradient at Ir1 and Ir2 is less sure than the known error says.", "At Mn and Al, a coarser mesh of k-points may change the gradient by up to a quarter, or by 0.04 × 10²¹ V/m² where it is small.", "The remaining notes are on the crystal's structure and ground state.", "The crystal lies 15 meV per atom above another structure of this formula, one built by analogy with a form of MnNi₃Al₂, in space group P-3m1.", "A non-collinear magnetic order, of which none was calculated, is likely to be lower."]}, "run_times": {"this_property": ["r²SCAN single point with electric field gradients (12 atoms, 1,156 k-points, spin-polarised): 5.0 min on 4 vCPUs (Intel Xeon).", "r²SCAN single point with electric field gradients on a coarser k-mesh as a check (12 atoms, 512 k-points, spin-polarised): 2.3 min on 4 vCPUs (Intel Xeon).", "r²SCAN single point (12 atoms, 512 k-points, spin-polarised): 19 s on 16 vCPUs (Intel Xeon).", "Together these used 35 vCPU-minutes."]}}